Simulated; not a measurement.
{"material": "amorphous La₅₂Al₄₈ oxynitride with 18% N", "family": "amorphous high-κ oxides", "design": {"base": "Al", "second": "La", "second_percent": 52, "third": null, "third_percent": 0, "fourth": null, "fourth_percent": 0, "nitrogen": 18}, "nominal_atomic_percent": {"Al": 20.2, "La": 21.88, "N": 10.42, "O": 47.49}, "method": "One cell of this glass, which learned potentials quenched from the melt and DFT then relaxed. One cell's values scatter about the glass's. Springs kept the hot anions from pairing. So fast a quench leaves more disorder than a real glass has, and the composition may really crystallise or unmix. VASP then calculated the cells in r²SCAN+rVV10 at one k-point, without spin. A learned potential proposes how the ions follow a strain or a field, and directions in which it slides are pinned. That can leave one cell's modulus a fifth too high. The moduli are Voigt's averages, an upper bound. Neighbours are counted within 1.32 times the cation's usual distance to its three nearest anions, and their means are over the cations. The mean bond length averages each kind of bond's median. The formation energy is from the elements' crystals and molecules, with no correction. The electrons' responses are plain r²SCAN's. The spectrum is of independent electrons on a finer mesh, with the empty bands raised by HSE06's shift. Tauc's line is fitted where α is 30,000 to 200,000 per cm, and no gap is given where it ends well below the cells' lowest transitions. The index is at 633 nm, from ε∞ in a finite field, with that spectrum's dispersion.", "check_against_measurements": {"summary": "Against measurements on dense films and bulk glasses of oxides and oxynitrides, this method's mean error, and its root-mean-square error in a change, were: density 1% low and 5% (45 cases); Young's modulus 18% low and 21% (29 cases); index 1% high and 3% (34 cases); dielectric constant κ 3% low and 37% (76 cases); Tauc gap 13% low and 23% (31 cases, and 1 with no value). Over amorphous materials of all sorts, they were 1% high and 2% for 50 bond lengths, and 1% high and 13% for 53 coordination numbers. No formation energy or thermal conductivity was compared.", "properties": {"density": {"bar": "met", "least_change_taken_as_resolved": "12%"}, "Young's modulus": {"bar": "missed, with an error in a change of 21% (23% among films), against a bar of 11% and 64% for predicting no change", "least_change_taken_as_resolved": "26%"}, "refractive index": {"bar": "missed, with an error in a change of 4.1% among films, against a bar of 3.5% and 19% for predicting no change", "least_change_taken_as_resolved": "7%"}, "dielectric constant κ": {"bar": "missed, with an error in a change of 37% (45% among films), against a bar of 15% and 90% for predicting no change", "least_change_taken_as_resolved": "57%"}, "Tauc gap": {"bar": "missed, with an error in a change of 23%, against a bar of 9% and 39% for predicting no change", "least_change_taken_as_resolved": "26%"}, "mean bond length": {"bar": "missed, with an error in a change of 2.7% among films, against a bar of 2% and 22% for predicting no change", "least_change_taken_as_resolved": "4%"}, "mean coordination number": {"bar": "missed, with an error in a change of 13% (15% among films), against a bar of 10% and 69% for predicting no change", "least_change_taken_as_resolved": "17%"}}}, "known_limit": "In the comparison with measurements, five of nine films with much La or Zr had a calculated κ of 1.6 to 1.8 times the measured one, though two of LaLuO₃ had a third too little. So a rise in κ that comes from adding either may not be real.", "atoms_in_the_cell": {"Al": 20, "La": 23, "N": 11, "O": 48}, "density_g_per_cm3": 5.095, "youngs_modulus_gpa": 99.902, "mean_coordination": 5.488, "mean_bond_length_angstrom": 2.272, "formation_energy_ev_per_atom": -3.073, "bulk_modulus_gpa": 86.298, "shear_modulus_gpa": 38.217, "failures": [], "structure_from_the_learned_potential": {"cubic_cell_side_angstrom": 11.481, "positions_angstrom": {"Al": [[10.29, 9.347, 8.571], [1.324, 6.608, 1.007], [4.683, 2.958, 3.295], [9.514, 0.492, 6.656], [5.85, 7.537, 7.127], [7.945, 7.539, 9.77], [10.801, 3.953, 1.611], [8.077, 3.306, 3.261], [1.283, 7.933, 9.978], [10.528, 5.367, 9.925], [2.3, 5.091, 3.322], [9.489, 1.06, 1.142], [8.99, 2.916, 6.638], [1.95, 8.555, 3.379], [4.087, 5.448, 8.302], [0.487, 11.137, 2.066], [0.738, 0.772, 7.239], [1.58, 4.709, 9.998], [1.354, 10.796, 10.21], [7.417, 7.584, 3.973]], "La": [[7.611, 11.385, 9.333], [6.707, 9.148, 1.195], [2.103, 2.406, 1.44], [6.861, 4.607, 9.367], [4.824, 5.328, 5.11], [10.609, 8.949, 0.643], [4.773, 5.973, 0.827], [10.934, 2.152, 10.175], [5.844, 2.104, 6.771], [7.277, 0.226, 3.861], [1.497, 7.152, 6.877], [5.071, 9.401, 5.076], [8.388, 5.911, 0.972], [8.938, 6.464, 6.785], [2.795, 0.46, 4.729], [6.348, 1.881, 0.545], [3.712, 10.721, 1.185], [1.025, 3.831, 6.743], [10.674, 1.825, 3.994], [10.695, 9.563, 4.946], [10.946, 6.096, 3.74], [4.598, 8.757, 9.726], [3.442, 1.509, 9.491]], "N": [[1.084, 0.861, 3.266], [9.364, 4.445, 2.689], [3.92, 4.528, 2.741], [9.394, 11.457, 4.952], [8.917, 6.036, 9.842], [3.296, 9.744, 3.568], [1.232, 11.373, 0.43], [0.794, 4.197, 2.742], [8.703, 1.134, 10.997], [10.715, 2.007, 6.719], [6.496, 7.119, 5.499]], "O": [[4.46, 8.466, 0.68], [5.165, 4.292, 7.511], [2.483, 8.044, 8.779], [5.455, 0.175, 5.425], [6.392, 2.986, 2.873], [8.768, 8.184, 1.426], [9.803, 10.902, 7.981], [4.078, 1.507, 0.134], [2.206, 1.755, 6.942], [2.228, 5.431, 0.056], [1.116, 8.03, 4.869], [3.105, 10.648, 9.998], [0.471, 6.408, 9.761], [5.817, 1.816, 9.156], [2.424, 4.924, 8.404], [10.16, 11.083, 1.858], [10.583, 4.388, 11.394], [0.511, 9.405, 2.68], [8.309, 2.964, 4.994], [1.787, 2.967, 10.463], [6.765, 7.411, 11.042], [0.784, 10.94, 6.113], [8.915, 9.016, 9.661], [5.412, 9.199, 7.45], [11.077, 6.656, 1.387], [7.018, 7.077, 8.317], [4.213, 6.736, 7.076], [8.108, 1.437, 7.256], [4.662, 3.012, 5.06], [0.874, 0.542, 9.0], [9.141, 7.456, 4.508], [6.12, 11.413, 1.828], [2.078, 6.842, 2.642], [10.616, 8.248, 7.246], [10.895, 2.193, 1.217], [6.076, 10.374, 10.598], [11.421, 4.137, 8.954], [4.762, 5.807, 9.844], [8.577, 1.723, 2.505], [1.514, 8.159, 0.186], [11.049, 5.55, 6.112], [6.611, 4.349, 0.175], [6.659, 6.742, 2.571], [8.379, 4.28, 7.471], [6.993, 9.327, 3.72], [0.232, 9.399, 9.699], [3.819, 1.508, 2.844], [2.351, 5.325, 5.127]]}}, "structure_relaxed_by_dft": {"cubic_cell_side_angstrom": 11.491, "positions_angstrom": {"Al": [[10.296, 9.336, 8.572], [1.326, 6.62, 0.998], [4.71, 2.985, 3.292], [9.522, 0.466, 6.65], [5.898, 7.536, 7.164], [7.958, 7.529, 9.804], [10.814, 3.955, 1.628], [8.087, 3.296, 3.262], [1.275, 7.933, 9.967], [10.533, 5.353, 9.953], [2.314, 5.109, 3.32], [9.5, 1.049, 1.146], [9.007, 2.892, 6.639], [1.963, 8.563, 3.377], [4.056, 5.502, 8.303], [0.5, 11.17, 2.05], [0.733, 0.772, 7.223], [1.574, 4.721, 10.0], [1.345, 10.8, 10.201], [7.42, 7.6, 4.007]], "La": [[7.611, 11.373, 9.323], [6.698, 9.164, 1.219], [2.124, 2.453, 1.432], [6.828, 4.639, 9.399], [4.827, 5.371, 5.123], [10.643, 8.975, 0.63], [4.773, 6.001, 0.829], [10.987, 2.126, 10.217], [5.879, 2.166, 6.786], [7.246, 0.247, 3.881], [1.451, 7.166, 6.878], [5.055, 9.416, 5.172], [8.405, 5.936, 0.999], [8.94, 6.43, 6.789], [2.807, 0.476, 4.718], [6.369, 1.878, 0.538], [3.698, 10.74, 1.19], [1.044, 3.825, 6.758], [10.675, 1.813, 3.97], [10.7, 9.572, 4.921], [10.976, 6.113, 3.751], [4.598, 8.732, 9.759], [3.456, 1.47, 9.507]], "N": [[1.097, 0.886, 3.249], [9.376, 4.437, 2.696], [3.926, 4.536, 2.724], [9.387, 11.446, 4.936], [8.911, 6.008, 9.907], [3.322, 9.757, 3.605], [1.201, 11.426, 0.393], [0.803, 4.217, 2.741], [8.728, 1.111, 10.994], [10.724, 1.981, 6.715], [6.545, 7.102, 5.544]], "O": [[4.458, 8.486, 0.687], [5.13, 4.334, 7.527], [2.465, 8.046, 8.753], [5.409, 0.187, 5.465], [6.409, 2.967, 2.858], [8.774, 8.234, 1.366], [9.797, 10.881, 7.97], [4.098, 1.494, 0.138], [2.201, 1.756, 6.904], [2.217, 5.424, 0.056], [1.089, 8.018, 4.838], [3.096, 10.626, 10.012], [0.456, 6.409, 9.769], [5.823, 1.833, 9.171], [2.397, 4.975, 8.401], [10.19, 11.097, 1.877], [10.661, 4.384, 11.421], [0.557, 9.437, 2.653], [8.299, 2.93, 4.995], [1.842, 2.978, 10.441], [6.753, 7.402, 11.059], [0.793, 10.936, 6.105], [8.925, 8.998, 9.655], [5.511, 9.204, 7.534], [11.087, 6.694, 1.383], [7.04, 7.037, 8.354], [4.233, 6.796, 7.083], [8.116, 1.405, 7.241], [4.724, 3.058, 5.052], [0.885, 0.53, 8.98], [9.152, 7.452, 4.491], [6.121, 11.428, 1.844], [2.092, 6.852, 2.63], [10.634, 8.223, 7.256], [10.898, 2.196, 1.24], [6.085, 10.378, 10.609], [11.427, 4.119, 8.979], [4.717, 5.884, 9.851], [8.574, 1.713, 2.494], [1.536, 8.161, 0.16], [11.02, 5.499, 6.099], [6.57, 4.368, 0.192], [6.672, 6.772, 2.592], [8.324, 4.233, 7.473], [6.969, 9.338, 3.775], [0.22, 9.404, 9.707], [3.83, 1.541, 2.852], [2.34, 5.352, 5.124]]}}, "run_times": ["melt and quench on the learned potential PET-MAD-S 1.6, 6 runs (100 to 102 atoms): 3,734 to 7,761 s each on 4 vCPUs (AMD EPYC, Intel Xeon).", "r²SCAN+rVV10 relaxation in VASP, 6 runs (100 to 102 atoms): 597 to 1,744 s each on 16 vCPUs (AMD EPYC, Intel Xeon).", "r²SCAN response to a field in VASP, 4 runs (100 to 102 atoms): 1,544 to 4,861 s each on 16 vCPUs (AMD EPYC, Intel Xeon).", "r²SCAN+rVV10 force constants in VASP, 4 runs (100 to 102 atoms): 833 to 1,119 s each on 16 vCPUs (AMD EPYC, Intel Xeon).", "r²SCAN+rVV10 elastic constants in VASP, 6 runs (100 to 102 atoms): 1,196 to 3,142 s each on 16 vCPUs (AMD EPYC, Intel Xeon).", "HSE06 levels in VASP, 4 runs (100 to 102 atoms): 261 to 314 s each on 16 vCPUs (AMD EPYC, Intel Xeon).", "r²SCAN optical spectrum in VASP, 4 runs (100 to 102 atoms): 803 to 1,522 s each on 16 vCPUs (AMD EPYC, Intel Xeon)."]}